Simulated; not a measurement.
{"formula": "MgSc2HfN4", "space_group": "P2/m", "property": "electronic permittivity and Born charges", "method": {"name": "HSE06 perturbation theory, with the ions held, on the structure from r²SCAN", "program": "dft", "known_error": "In our tests of HSE06 on 19 crystals without moments, the electronic permittivity was typically 2% from the measured one, and at worst 35% too low."}, "notes": ["The structure's stability wasn't tested in HSE06.", "The values leave out spin–orbit coupling."], "caution": "Some of these results are doubtful; see the notes after them.", "structure": {"cell": {"a": 5.462, "b": 3.182, "c": 5.478, "beta": 109.05}, "sites": [["Mg", "1a", 0, 0, 0], ["Sc", "1f", 0, 0.5, 0.5], ["Sc", "1g", 0.5, 0, 0.5], ["Hf", "1e", 0.5, 0.5, 0], ["N", "2m", 0.2563, 0, 0.754], ["N", "2n", 0.2582, 0.5, 0.2519]], "relaxed_in": "r²SCAN", "starting_structure": "a calculated one from the Alexandria database"}, "values": {"electronic_permittivity": null, "refractive_index": null, "principal_refractive_indices": null, "birefringence": null, "reflectance_below_the_gap": null, "electronic_polarisability_Å3_per_formula_unit": null, "electronic_permittivity_tensor": null, "born_charges_e": null}, "ground_state": {"method": "r²SCAN", "program": "dft", "energy_above_hull_meV_per_atom": 28, "magnetic_order": "none"}, "notes_on_the_results": {"notes": ["The numbers that follow are only as calculated, and are too unsure to count as results. The response to a field didn't converge with the k-points of our usual mesh, and no finer one was run.", "Electronic permittivity ε∞, with the ions held: 7.80 along b, and from 7.41 to 7.91 in the plane of a and c, with a mean of 7.71. Well below the gap and above the vibrations, the mean gives a refractive index of 2.776, and the birefringence is 0.091.", "Born charges in e, as means over directions: Mg +2.06 (principal values +1.83, +1.93 and +2.42), Sc1 +4.37 (principal values +3.93, +4.04 and +5.15), Sc2 +3.56 (principal values +2.92, +3.72 and +4.05), Hf +5.79 (principal values +4.80, +5.99 and +6.59), N1 −4.10 (principal values −4.56, −4.49 and −3.26), N2 −3.79 (principal values −4.83, −3.38 and −3.16).", "Where the gap without exact exchange is narrow or closed, as it is here, HSE06's electronic permittivity can be far off.", "The remaining notes are on the crystal's structure and ground state.", "In r²SCAN, a gap as narrow as this crystal's is often half the real one, or less."]}, "run_times": {"this_property": ["HSE06 single point (8 atoms, 96 k-points): 18 s on 16 vCPUs (Intel Xeon).", "HSE06 DFPT permittivity and Born charges with their ground state (8 atoms, 96 k-points): 4.9 min on 16 vCPUs (AMD EPYC).", "Together these used 83 vCPU-minutes."]}}